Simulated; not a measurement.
{"formula": "Sc5FeCu4", "space_group": "P4/mmm", "property": "magnetocrystalline anisotropy and orbital moments", "method": {"name": "r²SCAN with spin–orbit coupling, in the projected form, by second variation, summed by tetrahedra", "program": "dft", "known_error": "On 20 ferromagnetic metals in our tests, given their measured structures and orders, it had the measured easy direction for 16 and the anisotropy constant within a factor of two for 10, but another order can reverse its sign. r²SCAN has no unique form for spins that can tilt. On 60 random magnets with small cells, in the DFT code but with smearing, older PAW data and coarser k-meshes, the spin–orbit part in its multicollinear form, which we trust less, differed from the projected form's by a median of 21%, and had the other sign for 6. In the projected form, second variation came within 10% of self-consistent runs for 56 of the 58 of those that had both."}, "notes": ["The anisotropy is for 0 K, and includes the dipolar energy. We haven't tested the orbital moments against measurements.", "An element's sites are numbered as they come in the structure.", "The remaining notes are on the crystal's structure and ground state.", "r²SCAN puts the magnetic metals Cr, Fe and Co too low in energy beside many of their compounds, so one that has been made can seem unstable, most of all where that element is among its competing phases.", "r²SCAN can give a metal moments that are too large, or that the real one lacks, and can choose the wrong order."], "caution": "The crystal's structure or ground state is in some doubt; see the notes after the results.", "structure": {"cell": {"a": 3.218, "c": 16.346}, "sites": [["Sc", "1a", 0, 0, 0], ["Sc", "2g", 0, 0, 0.1993], ["Sc", "2g", 0, 0, 0.401], ["Fe", "1d", 0.5, 0.5, 0.5], ["Cu", "2h", 0.5, 0.5, 0.0996], ["Cu", "2h", 0.5, 0.5, 0.2986]], "relaxed_in": "r²SCAN", "starting_structure": "a calculated one from the Alexandria database"}, "values": {"anisotropy_constant_MJ_per_m3": -0.26, "anisotropy_energy_meV_per_magnetic_atom": -0.27, "easy_plane_at_right_angles_to": "c", "direction_is_clear_of_the_k_point_error": true, "spin_magnetisation_T": 0.08, "orbital_moments_μB": {"spins along c": {"Fe": 0.057}, "spins along a": {"Fe": 0.062}}}, "ground_state": {"method": "r²SCAN", "program": "dft", "energy_above_hull_meV_per_atom": 49, "magnetic_order": "ferromagnetic", "kind_of_order_is_decided_in_this_method": false}, "notes_on_the_results": {"notes": ["Spin–orbit coupling is added to the collinear state by second variation. In r²SCAN the spin moments within atomic spheres are Sc3 −0.31, Fe 2.42 μB. The magnetic atoms are taken to be those of Fe.", "The spins lie in the plane at right angles to c. Along c they cost 0.271 meV per magnetic atom more, so K = −0.256 MJ/m³, to within about 0.014 from the k-points and how they are summed.", "In meV per magnetic atom, the energy along a less that along c is made of −0.271 from spin–orbit coupling in second variation with smearing, +0.029 from removing the smearing and −0.028 from the dipolar fields between the atoms (without a sample's shape). Half the change in each element's spin–orbit energy is Sc +0.008, Fe −0.295, Cu +0.021. That splits what two elements cause together equally between them, and would add up to the first part if second order were exact.", "Orbital moments are means over a site's atoms, projected on orthogonalised (Löwdin) atomic orbitals, in second variation, and positive where parallel to the atom's spin.", "The anisotropy field 2|K|/M would be 7.7 T, but no field, magnetic hardness or energy product is given as a value where μ₀M is under 0.2 T.", "The dipolar part is summed over the spin density of the run without spin–orbit coupling. It leaves out each atom's field on itself, taking an atom to be all the points that lie nearest to it. With touching spheres as the atoms, it would be −0.026 meV per magnetic atom, in place of −0.028.", "In its projected form, r²SCAN sees the spin density only along the direction that is being tested, so a tilt of the spins away from that direction has no exchange field.", "The finest k-mesh has 2,304 points. The directions' energies are summed on it by tetrahedra, which have no smearing but converge more slowly with the k-mesh. The density, the spin and orbital moments and the elements' shares have a Gaussian smearing of 0.1 eV. The PAW data and the cutoff, of 561 eV, are the defaults of the DFT code.", "The remaining notes are on the crystal's structure and ground state.", "The magnetic order is undecided, since the lowest states are too close to rank with confidence."]}, "run_times": {"this_property": ["r²SCAN single point (10 atoms, 288 k-points, spin-polarised): 55 s on 4 vCPUs (Intel Xeon).", "NumPy and SciPy, dipolar sum over the spin density: 8 s on 4 vCPUs (Intel Xeon).", "r²SCAN single point with force-theorem magnetic anisotropy, continued from the converged state (10 atoms, 288 k-points, 2,304-point k-mesh for the non-self-consistent bands, spin-polarised): 5.5 min on 4 vCPUs (Intel Xeon).", "Together these used 26 vCPU-minutes."]}}